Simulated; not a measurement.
{"formula": "La2MgTiO6", "space_group": "P2_1/c", "property": "point defect", "of": {"defect": "Li on Mg's site"}, "method": {"name": "HSE06 supercell at one k-point, with the atoms held where r²SCAN left them after a search in PBEsol, and corrected for its size", "program": "VASP 6.6.1, with our DFT code for the band gap and the permittivities, and pydefect 0.10.1 for the correction", "known_error": "Only two deep acceptors' levels were checked, which were 0.06 and 0.13 eV deeper than measured."}, "notes": ["Charges from +1 to −1 were calculated, in a supercell of 80 atoms whose images lie 11.1 Å apart. There, at one mean-value k-point, away from Γ, VASP relaxed ten defect structures with PBEsol, and then, with r²SCAN, the best at each charge that the defect held. A relaxation stops, often at its first step in the second functional, once it is predicted to gain under 4 meV more in the first or 8 meV in the second, and that gain is counted. One that runs out of steps may have up to 50 meV left. The size correction (after Kumagai and Oba) uses a static permittivity of 30 to 33 by axis.", "This Li has no valence electron left to give once the defect's charge is −1, so at +1 the further holes are on the host's atoms. Only the nearest neighbours are listed, so longer bonds may be left out.", "In such a compound of Ti, HSE06's gap may be too wide as well as too narrow, and the levels' depths err with it.", "The remaining notes are on the crystal's structure and ground state.", "In a wide-gap oxide of Ti, V, Nb, Ta, Mo or W, the gap in r²SCAN is typically 0 to 15% below the measured edge of absorption, by our tests."], "caution": "Some of these results are doubtful; see the notes after them.", "values": {"host_band_gap_eV": 4.94, "stable_charges": null, "transition_levels": [{"charges": "+1/-1", "above_valence_band_eV": null, "below_conduction_band_eV": null}]}, "structure": {"cell": {"a": 5.559, "b": 5.587, "c": 9.624, "beta": 125.19}, "sites": [["La", "4e", 0.2562, 0.032, 0.7495], ["Mg", "2a", 0, 0, 0], ["Ti", "2d", 0.5, 0, 0.5], ["O", "4e", 0.1795, 0.0172, 0.257], ["O", "4e", 0.2635, 0.7087, 0.0404], ["O", "4e", 0.3341, 0.2212, 0.0421]], "relaxed_in": "r²SCAN", "starting_structure": "a measured one from the Crystallography Open Database"}, "ground_state": {"method": "r²SCAN", "program": "our DFT code", "energy_above_hull_meV_per_atom": 0, "magnetic_order": "none"}, "notes_on_the_results": {"notes": ["VASP then ran HSE06 on three of the defect's structures and on the perfect cell, with the atoms held. Those are the states that were stable in r²SCAN or might become so, and the hybrid hasn't tested any other charge. The valence-band top is the perfect cell's highest level, moved by r²SCAN's step from its k-point to the true top, and the gap of 4.9 eV is HSE06's by our DFT code.", "The study in r²SCAN has these doubts. At a charge of +1, but for the move of the valence-band top to HSE06's, holes are bound hardly more deeply than in the perfect crystal, if at all, and may lie on the host. So that charge isn't counted. Whether a charge more positive than −1 is stable isn't known, since that turns on an energy that this method can't give. The hybrid ran only on its structures, so a level beside a charge of +1 isn't settled here either.", "As the Fermi level rises through the gap, the defect's charge seems to go from +1 to −1. (+1/−1) isn't settled, and came out 0.82 eV above the valence-band top and 4.12 eV below the conduction-band bottom. It takes more than one electron at once (negative U), and there the charge 0 lies 0.40 eV higher.", "Counting from the valence-band top, the study from r²SCAN's energies, in the same gap, has (+1/−1) at 0.73 eV. Not all of that study's levels are settled.", "At a charge of −1, it has 6 O at 2.10 to 2.12 Å, where Mg had 6 O at 2.07 Å. At a charge of +1, it has 6 O at 1.90 to 2.19 Å, where Mg had 6 O at 2.07 Å, and one O atom has moved 0.9 Å off its site, and two O have formed a bond of 1.51 Å.", "At a charge of +1, HSE06 leaves a force of 0.9 eV/Å, net of any in the perfect cell, on an atom, so that state might gain up to some tenths of an eV by relaxing."]}, "run_times": {"this_property": ["Our DFT code, r²SCAN single point (20 atoms, 36 k-points): 18 s on 4 vCPUs (AMD EPYC).", "Our DFT code, HSE06 single point with band energies (20 atoms, 24 k-points, bands at 3 k-points): 62 s on 16 vCPUs (AMD EPYC).", "Our DFT code, r²SCAN single point with band energies (20 atoms, 72 k-points, bands at 4 k-points): 31 s on 4 vCPUs (AMD EPYC).", "Our DFT code, r²SCAN DFPT Γ-point phonons, permittivity and Born charges with their ground state (20 atoms, 36 k-points, further k-points of its own for the field's response): 52 s on 16 vCPUs (AMD EPYC).", "pydefect, finite-size charge corrections, 15 runs: 2 to 4 s each on 4 vCPUs (AMD EPYC), summing to 46 s.", "Its runs, timed or not, include those on the perfect crystal, and the semilocal search for the defect's structures."]}}